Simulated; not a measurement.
{"material": "amorphous Ga₉Se₈₂S₉", "family": "infrared chalcogenide glasses", "design": {"base": "Se", "second": "Ga", "second_percent": 9, "third": "S", "third_percent": 9, "fourth": null, "fourth_percent": 0}, "nominal_atomic_percent": {"Ga": 9.0, "S": 9.0, "Se": 82.0}, "method": "One cell of this glass. A learned potential (a NEP) made a melt of about 100 atoms at 1400 K. The DFT code then cooled it on r²SCAN+rVV10's own forces, from 1200 to 300 K at 14 K/ps under 0.3 GPa, at Γ, with large-core PAW datasets, a cutoff of 300 eV, a smearing of 0.15 eV, steps of 7 fs and a loose convergence of the electrons. It then relaxed the atoms and the volume at 0 K, with its usual datasets. One cell's values scatter about the glass's. The load was chosen to bring six trial glasses near their measured densities when a learned potential cooled them. So fast a quench leaves more disorder than a real glass has, and the composition may really crystallise or unmix. The DFT code calculated the cells in r²SCAN+rVV10 at Γ, without spin. A cell counts as relaxed if no force is over 0.15 eV/Å. A learned potential proposes how the ions follow a strain or a field, and directions in which it slides are pinned. That can leave one cell's modulus a fifth too high. The moduli are Voigt's averages, an upper bound. Neighbours are counted within 0.4 Å of the sum of their covalent radii but not across four-membered rings, and their means are over the atoms. The mean bond length averages each kind of bond's median. The formation energy is from the elements' crystals, in the same build and at the same cutoff but on their own k-meshes, with no correction. The electrons' responses are plain r²SCAN's. ε∞ and the Born charges are by perturbation theory, on a shifted 2×2×2 mesh. The spectrum is the DFT code's, of independent electrons on a 2×2×2 mesh, with the empty bands raised by HSE06's shift. Tauc's line is fitted where α is 100,000 to 400,000 per cm. The index is at 1550 nm, from that spectrum alone. The index leaves out the defects' absorption, below the Tauc gap or under 0.25 eV in r²SCAN. From that cut up to the foot of the range of Tauc's fit, or to 0.2 eV above the cut if that is higher, ε₂ is capped by a curve of Tauc's form, (1 − cut/E)², which is scaled to meet the spectrum there, so that ε₂ falls to zero with no step. That shape is a choice. The cut, and the share of ε₂ that the cap keeps, are the whole glass's. A nearly gapless cell's index can be a fifth from the others'.", "check_against_measurements": "None of these values has been checked against measurements.", "atoms_in_the_cell": {"Ga": 8, "S": 9, "Se": 80}, "density_g_per_cm3": 4.131, "youngs_modulus_gpa": null, "mean_coordination": 2.247, "mean_bond_length_angstrom": 2.349, "formation_energy_ev_per_atom": -0.044, "static_dielectric_constant": 9.285, "refractive_index": 2.627, "tauc_gap_ev": 1.488, "bulk_modulus_gpa": null, "shear_modulus_gpa": null, "electronic_dielectric_constant": 7.137, "hse06_gap_between_levels_at_gamma_ev": 1.551, "failures": [], "structure_relaxed_by_dft": {"cubic_cell_side_angstrom": 14.227, "positions_angstrom": {"Ga": [[9.983, 12.989, 1.944], [12.203, 1.649, 14.128], [2.724, 5.629, 7.671], [0.258, 1.487, 11.747], [1.386, 4.525, 4.879], [9.259, 2.822, 7.051], [11.576, 0.019, 4.753], [14.056, 9.815, 8.5]], "S": [[9.696, 8.341, 4.449], [10.98, 2.734, 12.456], [3.4, 14.064, 6.983], [12.114, 12.194, 1.723], [2.085, 6.673, 5.589], [4.94, 5.356, 7.377], [10.679, 7.829, 12.971], [1.508, 10.385, 7.121], [13.324, 3.351, 0.897]], "Se": [[9.327, 2.275, 2.606], [7.502, 7.424, 10.504], [6.322, 9.178, 3.426], [10.254, 11.403, 13.193], [13.873, 3.578, 8.237], [0.945, 0.572, 9.626], [0.121, 7.78, 5.332], [1.327, 11.848, 0.838], [1.516, 7.208, 13.751], [7.33, 5.225, 11.325], [5.043, 3.255, 0.167], [7.162, 7.701, 1.65], [12.774, 6.095, 5.689], [5.079, 14.167, 11.511], [6.221, 14.083, 0.758], [11.982, 10.586, 3.253], [8.62, 5.148, 0.183], [5.856, 2.735, 5.433], [12.567, 3.263, 11.055], [7.965, 1.153, 8.119], [8.599, 11.506, 0.674], [13.532, 11.376, 10.249], [7.572, 8.826, 12.381], [5.169, 3.675, 8.801], [12.265, 12.558, 6.588], [0.581, 7.605, 1.638], [13.74, 5.26, 11.983], [5.326, 13.427, 6.023], [9.232, 12.016, 11.176], [4.289, 8.519, 8.401], [4.253, 1.15, 0.805], [2.405, 10.765, 13.292], [12.598, 6.792, 1.647], [0.891, 9.136, 12.526], [1.751, 3.411, 7.071], [3.055, 3.418, 3.665], [3.719, 11.727, 3.708], [0.174, 7.287, 8.99], [1.656, 13.444, 5.83], [10.102, 11.645, 7.036], [13.43, 4.59, 3.996], [1.794, 3.064, 12.667], [8.631, 6.364, 7.513], [1.32, 12.611, 10.417], [5.601, 0.725, 4.271], [4.392, 5.329, 3.107], [5.924, 9.269, 6.878], [12.83, 7.097, 10.929], [10.029, 4.406, 1.986], [5.617, 11.26, 2.393], [13.408, 11.085, 4.967], [8.655, 6.502, 5.157], [6.465, 12.339, 8.969], [9.009, 1.423, 10.216], [0.806, 1.24, 4.691], [8.323, 10.05, 4.534], [3.02, 10.47, 8.762], [1.203, 2.765, 0.721], [13.47, 14.147, 13.167], [5.082, 4.64, 10.932], [8.054, 3.495, 5.075], [5.402, 9.275, 13.079], [13.526, 0.055, 3.316], [9.968, 0.891, 0.674], [6.982, 0.343, 12.785], [7.427, 10.318, 8.379], [5.15, 7.561, 0.54], [2.199, 6.41, 9.86], [11.433, 2.145, 5.959], [11.123, 8.414, 0.856], [12.071, 8.74, 7.613], [9.38, 13.586, 4.164], [1.961, 10.537, 2.687], [6.08, 4.06, 2.099], [12.863, 1.541, 7.825], [10.459, 5.618, 12.979], [10.49, 13.85, 10.385], [5.132, 11.915, 10.928], [10.659, 10.174, 8.812], [10.231, 4.763, 8.131]]}}, "notes_on_the_results": {"why_null": "Values of youngs_modulus_gpa, bulk_modulus_gpa and shear_modulus_gpa that aren't known to be sound are left out."}, "run_times": ["melt and quench on a learned NEP in LAMMPS, and an anneal on PET-MAD-S 1.6, of which only 4 hot melts are used here, 6 runs (97 to 103 atoms): 897 to 1,185 s each on 4 vCPUs (AMD EPYC).", "r²SCAN+rVV10 dynamics in the DFT code, for one of a quench's four stages, 16 runs (97 to 103 atoms): 247 to 426 s each on one H100.", "r²SCAN+rVV10 relaxation, 4 runs (97 to 103 atoms): 176 to 800 s each on 8 vCPUs (Intel Xeon).", "r²SCAN optical spectrum and HSE06 levels in the DFT code, 4 runs (97 to 103 atoms): 178 to 274 s each on 16 vCPUs (Intel Xeon).", "r²SCAN+rVV10 elastic constants in the DFT code, with the ions' moves proposed by the learned potential PET-MAD-S 1.6, 4 runs (97 to 103 atoms): 193 to 583 s each on 16 vCPUs (AMD EPYC, Intel Xeon).", "r²SCAN response to a field in the DFT code, 2 runs (97 to 103 atoms): 22 to 23 s each on one H100.", "r²SCAN+rVV10 force constants in the DFT code, along moves proposed by the learned potential PET-MAD-S 1.6, 2 runs (97 to 103 atoms): 139 to 157 s each on 16 vCPUs (AMD EPYC)."]}